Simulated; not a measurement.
{"formula": "Fe3Ga", "space_group": "Fm-3m", "property": "relaxed structure and ground state", "method": {"name": "PBEsol", "program": "dft", "in_general": "The crystal is relaxed with density functional theory in a plane-wave PAW code, using PBEsol, a GGA functional, with spin. DFT starts from a learned potential's guess (PET-MAD or PET-OMat) where that lies near the starting structure, and from the starting structure too where the guess goes far. A few collinear magnetic orders are tried wherever a moment survives, and the relaxation keeps the starting symmetry unless such an order lowers it. All this is at 0 K, for perfectly ordered crystals, without zero-point energy, spin–orbit coupling, a Hubbard U or long-range dispersion forces.", "caveats": ["Fe–Ga crystals of this composition are usually body-centred cubic, and only partly ordered. This is their fully ordered form, in Fm-3m, with the same cubic axes."]}, "structure": {"cell": {"a": 5.666}, "sites": [["Fe", "4a", 0, 0, 0], ["Fe", "8c", 0.25, 0.25, 0.25], ["Ga", "4b", 0.5, 0.5, 0.5]], "relaxed_in": "PBEsol", "starting_structure": "a calculated one from the Materials Project", "before_relaxation": {"space_group": "Fm-3m", "cell": {"a": 5.783}, "sites": [["Fe", "4a", 0, 0, 0], ["Fe", "8c", 0.25, 0.25, 0.25], ["Ga", "4b", 0.5, 0.5, 0.5]]}}, "values": {"volume_Å3_per_atom": 11.37, "density_g_per_cm3": 8.66, "formation_energy_eV_per_atom": -0.091, "band_gap_eV": 0.0, "magnetic_order": "ferromagnetic", "net_spin_moment_μB_per_formula_unit": 5.88, "largest_atomic_spin_moment_μB": 2.39}, "notes_on_the_results": {"notes": ["Relaxed Fe₃Ga: space group Fm-3m, 4 atoms in the primitive cell, 11.37 Å³ per atom, 8.66 g/cm³", "Neighbours: Fe1 has 8 Fe at 2.45 Å and 6 Ga at 2.83 Å. Fe2 has 10 Fe (4 at 2.45 and 6 at 2.83 Å) and 4 Ga at 2.45 Å. Ga has 14 Fe (8 at 2.45 and 6 at 2.83 Å).", "Formation energy: −0.091 eV per atom, from hcp Fe (space group P6_3/mmc, antiferromagnetic in PBEsol, unlike the real metal; PBEsol puts this form 37 meV per atom lower than bcc Fe) and α-Ga (space group Cmce).", "Magnetism: ferromagnetic, with a net moment of 5.88 μB per formula unit (μ₀M = 1.507 T). The moments within atomic spheres, whose radii are about 0.4 of each atom's shortest bond and so grow with it, are Fe1 2.39, Fe2 1.83, Ga −0.06 μB.", "This is the lowest state found from 14 collinear starts. On the structure relaxed from parallel spins, rougher runs with fewer k-points give the states these energies in meV per Fe, by the share of pairs that are opposed: parallel, 0; 1/4 of Fe1–Fe2 at 2.45 Å, half of Fe2–Fe2 at 2.83 Å and half of Fe1–Fe1 at 4.01 Å, +50; 1/4 of Fe1–Fe2 at 2.45 Å, 1/3 of Fe2–Fe2 at 2.83 Å and half of Fe1–Fe1 at 4.01 Å, +64. With each relaxed and with the full k-points, the best other state lies 46 meV per Fe higher. The list leaves out further states, from +87 up.", "Band gap (PBEsol): none, so it is a metal. The density of states at the Fermi level, averaged over about 0.1 eV, is 0.64 per eV per atom. Its spin polarisation is 43%, in favour of the minority spin."]}, "run_times": {"this_calculation": ["PBEsol single point, 16 runs: from 5 s (4 atoms, 9×9×9 k-mesh, light settings) to 29 s (16 atoms, 256 k-points, spin-polarised, light settings) on 4 vCPUs (Intel Xeon), summing to 3.0 min.", "PBEsol single point (16 atoms, 500 k-points, spin-polarised): 17 s on 16 vCPUs (Intel Xeon).", "PBEsol relaxation, 2 runs (4 atoms, spin-polarised, 5 steps): 10 s (9×9×9 k-mesh) and 26 s (17×17×17 k-mesh) on 4 vCPUs (Intel Xeon).", "PBEsol relaxation, 4 runs (spin-polarised): from 5 s (8 atoms, 500 k-points, 7 steps) to 22 s (16 atoms, 200 k-points, 8 steps) on 16 vCPUs, summing to 55 s.", "PBEsol single point, 3 runs (spin-polarised, light settings): from 12 s (4 atoms, 9×9×9 k-mesh) to 37 s (8 atoms, 512 k-points) on 4 vCPUs (Intel Xeon), summing to 79 s.", "PBEsol single point with band energies (4 atoms, 17×17×17 k-mesh, bands at 145 k-points, spin-polarised): 13 s on 4 vCPUs (Intel Xeon).", "Together these used 40 vCPU-minutes."]}}